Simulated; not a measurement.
{"formula": "C", "space_group": "Fd-3m", "property": "relaxed structure and ground state", "method": {"name": "r²SCAN-L", "program": "VASP 6.6.1", "in_general": "The crystal is relaxed with density functional theory in VASP, a plane-wave PAW code, using r²SCAN-L, a meta-GGA functional that takes the density's Laplacian in place of the orbitals' kinetic energy, with spin. DFT starts from a learned potential's guess (PET-MAD or PET-OMat) where that lies near the starting structure, and from the starting structure too where the guess goes far. A few collinear magnetic orders are tried wherever a moment survives, and the relaxation keeps the starting symmetry unless such an order lowers it. All this is at 0 K, for perfectly ordered crystals, without zero-point energy, spin–orbit coupling, a Hubbard U or long-range dispersion forces. VASP gives the energies, forces and stresses, and our own optimiser moves the atoms and the cell, with the stress corrected for the finite cutoff. With moments it converges badly in VASP at these settings. In our tests on 16 small magnets a tenth of its runs failed, and only four crystals had a result after four or more hours on 16 CPUs. Four elements that it doesn't take here converged in it to energies that seem too low by over 0.1 eV per atom, and a compound could do the same."}, "values": {"volume_Å3_per_atom": 5.66, "density_g_per_cm3": 3.52, "formation_energy_eV_per_atom": 0.129, "band_gap_eV": 4.26, "least_direct_gap_eV": 5.69, "magnetic_order": "none"}, "structure": {"origin_choice": 2, "cell": {"a": 3.564}, "sites": [["C", "8a", 0.125, 0.125, 0.125]], "relaxed_in": "r²SCAN-L", "starting_structure": "a measured one from the Crystallography Open Database", "before_relaxation": {"space_group": "Fd-3m", "origin_choice": 2, "cell": {"a": 3.567}, "sites": [["C", "8a", 0.125, 0.125, 0.125]]}}, "measured": ["Measured at 293 K: a = 3.567 Å (Houben et al., Journal of Applied Crystallography, 2023; COD 2300702). The relaxed volume is 0.2% smaller."], "notes_on_the_results": {"notes": ["Relaxed C: space group Fd-3m, 2 atoms in the primitive cell, 5.66 Å³ per atom, 3.52 g/cm³", "Neighbours: C has 4 C at 1.54 Å.", "Formation energy: 0.129 eV per atom, from graphite (space group P6_3/mmc).", "Magnetism: no moments survive from a start with parallel spins.", "Band gap (r²SCAN-L): 4.26 eV, indirect, from Γ to a point near k = (0.72, 0, 0). The least direct gap is 5.69 eV, at Γ. Here k is in the reciprocal axes of the conventional cell."]}, "run_times": {"this_calculation": ["VASP, r²SCAN-L single point, 2 runs (2 atoms): 18 s (12×12×12 k-mesh) and 20 s (7×7×7 k-mesh, spin-polarised, light settings) on 4 vCPUs (AMD EPYC).", "The learned potential PET-OMat, finite-difference Hessian to precondition DFT's relaxation (2 atoms): 9 s on 4 vCPUs (AMD EPYC).", "VASP, r²SCAN-L relaxation (2 atoms, 7×7×7 k-mesh, 2 steps): 23 s on 4 vCPUs (AMD EPYC).", "VASP, r²SCAN-L single point with band energies (2 atoms, 9×9×9 k-mesh, bands at 154 k-points): 38 s on 4 vCPUs (AMD EPYC).", "Together these used 7.2 vCPU-minutes."]}}